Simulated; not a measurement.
{"formula": "ZnNiO(AsO4)", "space_group": "Pnma", "property": "magnetic ground state among collinear orders", "method": {"name": "r²SCAN+U (U = 2.4 eV on Ni)", "program": "dft", "known_error": "On oxides and halides with a U in our tests, it told rightly whether a magnet has a net moment or is an antiferromagnet in 158 of 184, missed measured ordered moments by 0.3 μB on average, and gave an order to 10 of 11 that really have none. Its competing phases and elements may have used any of our builds. Put on one zero, their energies agreed within 0.13 meV per atom in nine of ten, but about one magnetic run in fifty ended in another state."}, "notes": ["The moments are spins alone, and a site's is that within a sphere whose radius is about 0.4 of its atom's shortest bond.", "A label such as O2 counts that element's sites, in the structure's order.", "In our tests on oxides, the gap in r²SCAN with a U missed measured ones by 0.5 eV on average, and was about as often too wide as too narrow."], "caution": "Some of these results are doubtful; see the notes after them.", "values": {"magnetic_order": "ferromagnetic", "kind_of_order_is_decided_in_this_method": true, "net_moment_μB_per_formula_unit": 1.0, "magnetisation_T": 0.12, "site_moments_μB": {"Ni": 1.1, "O2": 0.05, "O3": -0.22}, "list_of_orders": [{"order": "parallel spins", "energy_meV_per_magnetic_atom": 0}, {"order": "spins opposed in none of the Ni–Ni pairs at 2.98 Å, half at 5.62 Å and none at 5.95 Å", "energy_meV_per_magnetic_atom": 2.1}, {"order": "spins opposed in none of the Ni–Ni pairs at 2.98 Å, all at 5.62 Å and none at 5.95 Å", "energy_meV_per_magnetic_atom": 4.6}, {"order": "spins opposed in half of the Ni–Ni pairs at 2.98 Å, half at 5.62 Å and none at 5.95 Å", "energy_meV_per_magnetic_atom": 5.8}, {"order": "spins opposed in all of the Ni–Ni pairs at 2.98 Å, all at 5.62 Å and none at 5.95 Å", "energy_meV_per_magnetic_atom": 7.6}]}, "structure": {"cell": {"a": 7.807, "b": 5.951, "c": 8.08}, "sites": [["Zn", "4c", 0.0076, 0.25, 0.3102], ["Ni", "4a", 0, 0, 0], ["As", "4c", 0.3446, 0.25, 0.8202], ["O", "4c", 0.0028, 0.25, 0.5405], ["O", "4c", 0.1474, 0.25, 0.9057], ["O", "4c", 0.3924, 0.25, 0.4049], ["O", "8d", 0.1412, 0.5118, 0.2042]], "relaxed_in": "r²SCAN+U (U = 2.4 eV on Ni)", "starting_structure": "a calculated one from the Materials Project"}, "ground_state": {"method": "r²SCAN+U", "program": "dft", "energy_above_hull_meV_per_atom": 77}, "notes_on_the_results": {"notes": ["By their coarse meshes of k-points, the list's energies can be several meV off.", "The crystal's relaxation began in space group P2_12_12_1 with 32 atoms in the primitive cell, and ended within 0.03 Å of the higher symmetry of space group Pnma.", "This is the lowest state found from 13 collinear starts. The list's distances and energies, per Ni, are from rougher runs with fewer k-points, on the structure relaxed from parallel spins. With the two compared states relaxed and with the full k-points, the best other state lies 2.0 meV per Ni higher. The gap depends on the magnetic order: on the k-points of the final runs in r²SCAN+U, an order with opposed spins at +2.0 meV per Ni has a gap about 0.5 eV wider than the given order's. The list leaves out further states, from +6.1 up.", "The electrons with a U may settle in several states, and this is the lowest that a search found in this cell."]}}